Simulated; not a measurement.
{"formula": "C12H9NO3S2", "space_group": "P-1", "property": "band gap", "method": {"name": "HSE06, without phonons or spin–orbit coupling, but for the values that name the coupling", "program": "dft", "known_error": ""}, "notes": ["HSE06's band edges were sought on its k-mesh, at points where the ground state's bands lie at or near their edges, and where its own levels pointed to a narrower gap. So a place that symmetry doesn't fix is usually taken from those bands, and is only rough.", "Coordinates of k are in the reciprocal axes of the conventional cell."], "values": {"band_gap_eV": 2.77, "gap_type": "indirect", "valence_top_at": "near k = (0.33, 0, 0.58)", "conduction_bottom_at": "Γ", "least_direct_gap_eV": 2.8, "least_direct_gap_at": "Γ", "band_gap_with_spin_orbit_eV": 2.77}, "structure": {"cell": {"a": 7.349, "b": 7.839, "c": 10.159, "alpha": 81.2, "beta": 72.7, "gamma": 87.57}, "sites": [["C", "2i", -0.0065, 0.3263, 0.2743], ["C", "2i", 0.0323, 0.9624, 0.745], ["C", "2i", 0.0854, 0.8383, 0.66], ["C", "2i", 0.1113, 0.326, 0.1393], ["C", "2i", 0.188, 0.7287, 0.4524], ["C", "2i", 0.2034, 0.556, 0.5362], ["C", "2i", 0.2112, 0.4682, 0.0441], ["C", "2i", 0.3164, 0.4733, 0.9042], ["C", "2i", 0.3417, 0.3357, 0.8271], ["C", "2i", 0.3549, 0.759, 0.9303], ["C", "2i", 0.3976, 0.6397, 0.8407], ["C", "2i", 0.4279, 0.1693, 0.3543], ["H", "2i", 0.0519, 0.7401, 0.4285], ["H", "2i", 0.0797, 0.0947, 0.7249], ["H", "2i", 0.1947, 0.4521, 0.4786], ["H", "2i", 0.3047, 0.7474, 0.3561], ["H", "2i", 0.336, 0.5464, 0.5645], ["H", "2i", 0.3203, 0.1352, 0.3082], ["H", "2i", 0.365, 0.1732, 0.465], ["H", "2i", 0.3926, 0.894, 0.9095], ["H", "2i", 0.457, 0.925, 0.6611], ["O", "2i", 0.0452, 0.5305, 0.6634], ["O", "2i", 0.2029, 0.8658, 0.5278], ["O", "2i", 0.5002, 0.6601, 0.7058], ["N", "2i", 0.3669, 0.2264, 0.7583], ["S", "2i", 0.1174, 0.1191, 0.096], ["S", "2i", 0.2155, 0.6694, 0.0924]], "relaxed_in": "r²SCAN+rVV10", "starting_structure": "a measured one from the Crystallography Open Database"}, "ground_state": {"method": "r²SCAN+rVV10", "program": "dft", "energy_above_hull_meV_per_atom": 326, "band_gap_eV": 2.14, "magnetic_order": "none"}, "notes_on_the_results": {"notes": ["Spin–orbit coupling doesn't change the gap in r²SCAN on this structure, and so is taken not to change HSE06's.", "The remaining notes are on the crystal's structure and ground state.", "Its volume ends 7% smaller than in the measured structure from which it began. The calculation leaves out thermal and zero-point expansion."]}, "run_times": {"this_property": ["HSE06 single point with band energies (54 atoms, 18 k-points, bands at 7 k-points): 68 s on 32 vCPUs (Intel Xeon).", "r²SCAN single point, 2 runs (54 atoms): 5 s (18 k-points) and 17 s (75 k-points) on 16 vCPUs (AMD EPYC).", "r²SCAN single point with band energies, 2 runs (54 atoms, 18 k-points): 16 s (bands at 107 k-points) and 16 s (bands at 37 k-points) on 16 vCPUs.", "r²SCAN+SOC single point with band energies (54 atoms, 18 k-points, with a search for the band edges over many further k-points): 18 s on 16 vCPUs (AMD EPYC).", "Together these used 55 vCPU-minutes.", "Of these, the runs added for a study of the band edges with spin–orbit coupling (methods run: r²SCAN, r²SCAN+SOC) used 19 vCPU-minutes.", "A calculation may also rest on runs that weren't added for it."]}}